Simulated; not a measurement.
{"formula": "CsNa2TeCl", "space_group": "Cmcm", "property": "orbital make-up of the electronic states", "method": {"name": "r²SCAN+rVV10, with Löwdin's projections of the states", "program": "our DFT code", "known_error": "In our tests on 61 crystals, our DFT code and VASP agreed within 0.05 eV on a centre and 1 point on a share nine times in ten, but another choice of orbitals often changes a share by 10 to 60% of itself, and typically moves a centre by 0.1 eV, or by 0.3 for an early metal's d and 0.7 for a metal's p."}, "notes": ["Our DFT code projects the states on free atoms' orbitals, made orthogonal by Löwdin's method, and our own script averages over energy, so counts and shares are approximate.", "A shell's centre is the mean energy of the middle 80% of its filled states, over all its element's atoms, and its marks are the means around their 10% and 90% points. Its count includes its share of the bonds, so a formally empty shell has one too.", "Energies are from the valence-band top, and states are counted down to −17 eV. A shell may have gaps between its marks, so its centre is a mean and needn't be a level. Weight in a distant band can pull a mark far out, and the centre too.", "The shares of the highest filled and the lowest empty state are means over any states that are degenerate with them. Those within 0.3 eV can differ, since a flatter band nearby can outweigh that state.", "The empty d shell of Cs isn't projected on, so the other atoms' shares take in part of that weight.", "These states are calculated without spin–orbit coupling, which would split Cs 5p and Te 5p.", "The remaining notes are on the crystal's structure and ground state.", "The gap in r²SCAN+rVV10 is typically 20 to 30% too narrow, by our tests.", "With spin–orbit coupling a gap in r²SCAN+rVV10 is usually too narrow, so it needn't be nearer the real one than the gap without."], "caution": "Some of these results are doubtful; see the notes after them.", "values": {"filled_shells": {"Cs 5p": {"electrons_per_atom": 6.0, "centre_eV": -8.01, "lower_mark_eV": -8.2, "upper_mark_eV": -7.9}, "Te 5s": {"electrons_per_atom": 1.8, "centre_eV": -9.12, "lower_mark_eV": -9.2, "upper_mark_eV": -8.8}, "Te 5p": {"electrons_per_atom": 5.3, "centre_eV": -0.57, "lower_mark_eV": -1.3, "upper_mark_eV": -0.2}, "Cl 3p": {"electrons_per_atom": 5.8, "centre_eV": -2.9, "lower_mark_eV": -3.3, "upper_mark_eV": -2.6}}, "shares_within_0.3_eV_of_the_valence_band_top_percent": {"Te 5p": 95, "Cl 3p": 1, "the rest": 4}, "shares_within_0.3_eV_of_the_conduction_band_bottom_percent": {"Te 5s": 18, "Te 5p": 3, "Cl 3p": 1, "the rest": 78}, "shares_of_the_highest_filled_state_percent": {"Te 5p": 99, "the rest": 1}, "shares_of_the_lowest_empty_state_percent": {"Te 5s": 19, "the rest": 81}}, "structure": {"cell": {"a": 5.022, "b": 14.948, "c": 8.919}, "sites": [["Cs", "4c", 0, 0.4472, 0.25], ["Na", "8f", 0, 0.1743, 0.0593], ["Te", "4c", 0, 0.7251, 0.25], ["Cl", "4a", 0, 0, 0]], "relaxed_in": "r²SCAN+rVV10", "starting_structure": "a calculated one from the Alexandria database"}, "ground_state": {"method": "r²SCAN+rVV10", "program": "our DFT code", "energy_above_hull_meV_per_atom": 13, "magnetic_order": "none"}, "notes_on_the_results": {"notes": ["The highest energy at which Cs 5p holds most of the states is −7.83 eV, and the next band begins 4.50 eV above that.", "The rest of the states lies in shells that aren't named, such as most elements' outer s, or in no orbital, as between the atoms. At the conduction-band bottom it is so large that the named shells are a poor description. Most metals' empty p shells aren't projected on, so their neighbours' counts and shares take in part of that weight."]}, "run_times": {"this_property": ["Our DFT code, r²SCAN+rVV10 single point with density of states (10 atoms, 108 k-points, 1,008-point k-mesh for the density of states): 21 s on 16 vCPUs (AMD EPYC)."]}}